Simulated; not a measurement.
{"formula": "Ni5SiTe2", "space_group": "I4/mmm", "property": "relaxed structure and formation energy", "method": {"name": "r²SCAN+rVV10", "program": "dft", "known_error": "On layered crystals in our tests, it missed measured formation enthalpies by 0.08 eV per atom and volumes by 1.9% on average. Its competing phases and elements may have used any of our builds. Put on one zero, their energies agreed within 0.13 meV per atom in nine of ten, but about one magnetic run in fifty ended in another state."}, "notes": ["A learned potential took the relaxation's first steps, and DFT finished it. No distortion of lower symmetry was looked for, except any that an order of spins or orbitals brings, so the crystal may be unstable against one.", "The values with spin–orbit coupling rest on a further run, with no atom moved. All the others leave it out.", "The hull is built from a list of measured and predicted phases of these elements, in the same method. Most of those were relaxed by a learned potential and then loosely by DFT, which in a few left the potential's cell as it was.", "In our tests the cohesive energies of 22 transition metals missed by 0.4 eV per atom on average, and a compound carries its elements' errors in proportion.", "The states at the Fermi level are averaged over about 0.1 eV.", "A label such as Ni1 counts that element's sites, in the structure's order.", "The formation energy is relative to ferromagnetic fcc Ni, diamond Si and trigonal Te.", "Our list of phases has no other structure of this formula, so none was compared."], "structure": {"cell": {"a": 3.6, "c": 19.204}, "sites": [["Ni", "2a", 0, 0, 0], ["Ni", "8g", 0, 0.5, 0.084], ["Si", "2b", 0, 0, 0.5], ["Te", "4e", 0, 0, 0.1739]], "relaxed_in": "r²SCAN+rVV10", "before_relaxation": {"source": "a guess, made by putting other elements into another crystal's structure, and relaxing or resizing it with learned potentials", "space_group": "I4/mmm", "cell": {"a": 3.65, "c": 18.962}, "sites": [["Ni", "2a", 0, 0, 0], ["Ni", "8g", 0, 0.5, 0.0833], ["Si", "2b", 0, 0, 0.5], ["Te", "4e", 0, 0, 0.1729]]}}, "values": {"formation_energy_eV_per_atom": -0.345, "energy_above_hull_meV_per_atom": 0, "cohesive_energy_eV_per_atom": 4.64, "band_gap_eV": 0.0, "states_at_fermi_level_per_eV_per_atom": 0.5, "unenhanced_sommerfeld_coefficient_mJ_per_K2_per_mol_of_atoms": 1.17, "density_g_per_cm3": 7.7, "volume_Å3_per_atom": 15.55, "magnetic_order": "none", "formation_energy_with_spin_orbit_eV_per_atom": -0.342, "band_gap_with_spin_orbit_eV": 0.0, "states_at_fermi_level_with_spin_orbit_per_eV_per_atom": 0.52, "dimensions_of_bonding": 2, "is_polar": false, "nearest_neighbours_Å": {"Ni–Ni": 2.42, "Ni–Si": 2.42, "Ni–Te": 2.49}, "neighbours": {"Ni1": "8 Ni at 2.42 Å and 4 Si at 2.55 Å [cuboctahedron]", "Ni2": "6 Ni (2 at 2.42 and 4 at 2.55 Å), 2 Si at 2.42 Å and 2 Te at 2.49 Å", "Si": "12 Ni (8 at 2.42 and 4 at 2.55 Å) [cuboctahedron]", "Te": "4 Ni at 2.49 Å"}, "shortest_distances_of_other_pairs_Å": {"Si–Si": 3.6}, "lowest_mixture_of_other_formulas": [{"formula": "Ni3Si", "space_group": "Pm-3m", "share_of_atoms": 0.5, "formation_energy_eV_per_atom": -0.45, "structure_is_from": "the Materials Project"}, {"formula": "NiTe", "space_group": "R3m", "share_of_atoms": 0.5, "formation_energy_eV_per_atom": -0.208, "structure_is_by_analogy": true}], "energy_above_that_mixture_meV_per_atom": -16}, "notes_on_the_results": {"notes": ["The strongest bonds, judged by their lengths, form layers, and the shortest contact between those is Te–Te at 3.88 Å.", "The relaxed crystal is itself among the listed phases, one built by analogy with a form of Ni₅SnTe₂.", "No lower state came from starting with parallel or opposed spins."]}, "run_times": {"relaxation_and_ground_state": ["The learned potential PET-OMat, first guess at the structure, which DFT may not use (8 atoms): 9 s on 4 vCPUs (AMD EPYC).", "r²SCAN+rVV10 single point, 8 runs (8 atoms): from 9 s (256 k-points, light settings) to 20 s (256 k-points, spin-polarised, light settings) on 4 vCPUs, summing to 1.9 min.", "r²SCAN+rVV10 single point, 2 runs (16 atoms, 128 k-points, spin-polarised, light settings): 15 s each on 16 vCPUs.", "r²SCAN+rVV10 relaxation, 2 runs (8 atoms): 10 s (324 k-points, 7 steps) and 13 s (800 k-points, 5 steps) on 16 vCPUs (AMD EPYC).", "r²SCAN+rVV10 single point with band energies (8 atoms, 400 k-points, bands at 184 k-points): 13 s on 16 vCPUs (AMD EPYC).", "r²SCAN+rVV10 single point with density of states (8 atoms, 144 k-points, 1,152-point k-mesh for the density of states): 12 s on 4 vCPUs (AMD EPYC).", "r²SCAN+rVV10+SOC single point with density of states (8 atoms, 144 k-points, 1,152-point k-mesh for the density of states): 13 s on 16 vCPUs (AMD EPYC).", "Together these used 30 vCPU-minutes."]}}